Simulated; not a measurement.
{"formula": "Tl2PuI4Br2", "space_group": "C2/m", "property": "magnetic ground state among collinear orders", "method": {"name": "r²SCAN+rVV10", "program": "dft", "known_error": "On compounds of Ce, Yb and the actinides in our tests, it told rightly whether a magnet has a net moment or is an antiferromagnet in 29 of 41, and gave moments to 30 of 43 that have no magnetic order."}, "notes": ["The moments are spins alone, and a site's is that within a sphere whose radius is about 0.4 of its atom's shortest bond.", "The values with spin–orbit coupling rest on a further run, with no atom moved and the spins started along c. All the others leave it out. A small change in an actinide's spin doesn't show that the coupling matters little.", "A partly filled 5f shell has several states in r²SCAN, and a calculation can end in one that is up to 0.1 eV per atom above the lowest, with another gap and another ranking of the magnetic orders.", "The moments on plutonium are the spins alone, without the orbital moment, which opposes the spin and is usually as large or larger. The real moments on plutonium, and their order, may be quite different, or they may vanish. With five 5f electrons plutonium's real moment is about 1 μB at most, and with six it is zero, so a larger spin here doesn't mean a larger real moment.", "r²SCAN puts the filled 5f levels of plutonium too high and the empty ones too low, so the real gap may be much wider than r²SCAN's, as it was by 1.5 to 2 eV in our tests of three dioxides."], "caution": "Some of these results are doubtful; see the notes after them.", "structure": {"cell": {"a": 13.261, "b": 8.219, "c": 8.061, "beta": 127.19}, "sites": [["Tl", "4i", 0.2436, 0, 0.7394], ["Pu", "2a", 0, 0, 0], ["I", "8j", 0.0474, 0.258, 0.3008], ["Br", "4i", 0.2504, 0, 0.1654]], "relaxed_in": "r²SCAN+rVV10", "starting_structure": "a calculated one from the Alexandria database"}, "values": {"magnetic_order": "ferromagnetic", "kind_of_order_is_decided_in_this_method": false, "net_moment_μB_per_formula_unit": 4.0, "magnetisation_T": 0.13, "site_moments_μB": {"Pu": 4.13, "I": -0.06, "Br": -0.06}, "with_spin_orbit": {"sizes_of_spin_moments_μB": {"Pu": 3.91}, "net_spin_moment_μB_per_formula_unit": 3.9}, "without_it_on_the_same_k_points": {"sizes_of_spin_moments_μB": {"Pu": 4.13}, "net_spin_moment_μB_per_formula_unit": 4.0}, "list_of_orders": [{"order": "spins opposed in none of the Pu–Pu pairs at 7.80 Å and all at 7.82 Å", "energy_meV_per_magnetic_atom": -0.3}, {"order": "parallel spins", "energy_meV_per_magnetic_atom": 0}, {"order": "spins opposed in half of the Pu–Pu pairs at 7.80 Å and half at 7.82 Å", "energy_meV_per_magnetic_atom": 0.5}, {"order": "spins opposed in all of the Pu–Pu pairs at 7.80 Å and none at 7.82 Å", "energy_meV_per_magnetic_atom": 0.8}]}, "ground_state": {"method": "r²SCAN+rVV10", "program": "dft", "energy_above_hull_meV_per_atom": 47}, "notes_on_the_results": {"notes": ["By their coarse meshes of k-points, the list's energies can be several meV off.", "The magnetic order is undecided, since the lowest states are too close to rank with confidence. One of them has opposed spins and no net moment, and the values are for another. The spins lie 7.8 Å or more apart and hardly couple, so they would be paramagnetic at all but the lowest temperatures.", "No state is clearly lower than this one, of those found from nine collinear starts. The list's distances and energies, per Pu, are from rougher runs with fewer k-points, on the structure relaxed from parallel spins. With the full k-points, and relaxed only where that promised a gain, the best other state lies 0.2 meV per Pu lower. That is so slight that parallel spins are shown by convention. The gap depends on the order: in r²SCAN+rVV10 and on the same k-points, another state, with opposed spins and no net moment, has a gap that is 0.05 eV wider. In the rougher runs, an opposed order at +0.5 meV per Pu has a gap in r²SCAN+rVV10 that is 0.18 eV wider than parallel spins'. The list leaves out further states, from +1.5 up."]}}